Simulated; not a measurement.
{"formula": "Ti2InC", "space_group": "P6_3/mmc", "property": "the optical frequencies, with the atoms that move in each", "method": {"name": "lattice dynamics at Γ, starting from the crystal as relaxed in vdW-DF-cx", "program": "VASP 6.6.1", "run_in": "vdW-DF-cx", "as_run": ["VASP calculated the vibrations at Γ from displacements in vdW-DF-cx, for the relaxed crystal."], "in_general": "The harmonic frequencies at the zone centre of the primitive cell are calculated in the ground state's own method and magnetic order, for a metal or an insulator. They leave out the longitudinal shift, anharmonicity and the rest of the zone, so they can't show that a crystal is stable. Against 15 or more crystals' measurements, r²SCAN's and HSE06's highest frequency was typically 2 or 3% off, more if soft. Our DFT code gives the force constants, or VASP the forces on displaced atoms, from which our own scripts take them. The scripts impose the crystal's symmetry and the acoustic sum rule, and find the modes."}, "notes": ["VASP calculated the vibrations at Γ from displacements in vdW-DF-cx, for the relaxed crystal."], "structure": {"cell": {"a": 3.115, "c": 14.027}, "sites": [["Ti", "4f", "1/3", "2/3", 0.579], ["In", "2c", "1/3", "2/3", 0.25], ["C", "2a", 0, 0, 0]], "relaxed_in": "vdW-DF-cx", "starting_structure": "a calculated one from the Materials Project"}, "values": {"lowest_optical_vibration_at_Γ_in_cm⁻¹": 68, "highest_vibration_at_Γ_without_the_longitudinal_shift_in_cm⁻¹": 646}, "notes_on_the_results": {"notes": ["Optical vibrations at Γ in cm⁻¹, each with the element that has the largest share of its kinetic energy: 68 (×2, 100% In), 87 (×2, 89% Ti), 100 (×2, 48% In), 129 (98% In), 148 (89% Ti), 199 (48% In), 265 (×2, 100% Ti), 268 (×2, 100% Ti), 370 (100% Ti), 378 (98% Ti), 591 (89% C), 600 (89% C), 644 (×2, 89% C), 646 (×2, 89% C).", "Each element's frequency in cm⁻¹, if one of its atoms moved in every primitive cell, all in step, with the other atoms held, as a root mean square over sites and directions: Ti 270, In 99 and C 595. That leaves out the forces between an atom and its own copies, the nearest 3.1 Å away, so an atom that moved alone could be far faster. The root mean square of all the frequencies at Γ, with the three acoustic ones as zero, is 357 cm⁻¹."]}, "run_times": {"this_calculation": ["VASP, vdW-DF-cx forces in one displaced cell for Γ phonons, 5 runs (8 atoms, 1,024 k-points): 3.2 to 10 min each on 16 vCPUs, summing to 36 min."]}}